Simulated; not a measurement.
{"formula": "Sm2Tc2O7", "space_group": "Fd-3m", "property": "band gap", "method": {"name": "HSE06, without phonons or spin–orbit coupling", "program": "our DFT code", "known_error": "In our one test on a magnet of a 4d or 5d metal HSE06's gap was about 2 eV wider than the measured one, and in 44 magnetic insulators of 3d metals it missed by 0.7 eV on average."}, "notes": ["Whether the gap is direct is judged in the zone of the magnetic cell, which is twice as large as the crystal's primitive cell and folds its bands.", "Real 4f levels can lie within the gap, and absorb light below it.", "Excitations within a partly filled d shell can absorb light far below this gap.", "The remaining notes are on the crystal's structure and ground state.", "Sm is calculated as trivalent, with its 4f electrons held in the core, so their moment and levels are left out. Its PAW file is pslibrary's, regenerated with an added f projector that was set by agreement with VASP.", "Sm's empty 4f level may really lie below the conduction band, and narrow the gap.", "r²SCAN can choose the wrong magnetic order, or give one to a crystal that really has none."], "caution": "The crystal's structure or ground state is in some doubt; see the notes after the results.", "structure": {"origin_choice": 2, "cell": {"a": 10.357}, "sites": [["Sm", "16c", 0, 0, 0], ["Tc", "16d", 0.5, 0.5, 0.5], ["O", "8a", 0.125, 0.125, 0.125], ["O", "48f", 0.4174, 0.125, 0.125]], "relaxed_in": "r²SCAN", "starting_structure": "a calculated one from the Materials Project"}, "values": {"band_gap_eV": 2.84, "gap_type": "indirect", "least_direct_gap_eV": 2.95}, "ground_state": {"method": "r²SCAN", "program": "our DFT code", "energy_above_hull_meV_per_atom": 0, "band_gap_eV": 1.49, "magnetic_order_without_4f_moments": "antiferromagnetic"}, "notes_on_the_results": {"notes": ["The remaining notes are on the crystal's structure and ground state.", "In its magnetic order, a distortion shifts atoms by up to 0.02 Å, which is averaged out in the structure that is given."]}, "run_times": {"this_property": ["Our DFT code, HSE06 single point with band energies (44 atoms, 18 k-points, bands at 5 k-points, spin-polarised): 12 min on 32 vCPUs (AMD EPYC)."]}}